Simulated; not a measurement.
{"material": "amorphous SiO₂/largely crystalline HfO₂ with an oxide layer of 75% Li and 25% V", "family": "dipole layers between amorphous silica and largely crystalline hafnia", "design": {"dopant": "V", "codopant": "Li", "share": 75}, "added_cations_1e14_per_cm2": {"Li": 5.44, "V": 1.81}, "method": "Learned potentials made this structure. NEP89 quenched the two films, and PET-MAD relaxed them, and then, with every mass set to 25 u, melted the middle of the stack at 5000 K, held it at 3200 K for 4.5 ps, cooled it to 1400 K in 9 ps and then to 100 K, and relaxed it. r²SCAN at 500 eV (PAW, Γ point, dipole correction) then relaxed it for up to 12 steps, towards 0.12 eV/Å. Atoms tagged 0 stayed where the potentials put them, and those tagged 2 moved as one body. The undoped stacks' and crystalline oxides' values were calculated beforehand in the DFT code, with the same PAW files. A threshold shift is the vacuum step of a blank, which is the same stack with a layer of HfO₂, less this stack's.", "check_against_measurements": "This method missed its check: for six elements, differences between mean shifts were 0.32 V off, where 0.25 was allowed and predicting no change gives 0.44. That supports a large change's direction, and not its size. The other quantities are unchecked. No measured shift was compared for Li. No measured shift was compared for V.", "limits": "There is no silicon channel, gate metal or fixed charge, and the layer was put at the interface by hand. The potentials have no explicit long-range electrostatics. PET-MAD's energies favour large dipoles more than r²SCAN's do, so it probably exaggerates differences between layers. The slab's free faces can set its gap. The melt's height is fixed by an assumed volume for each oxide, which the added thickness mostly repeats.", "note": "This is one small glass. Its step scatters from glass to glass by 0.6 to 1.2 V, depending on the layer, so only the mean of many is a prediction. A state's shares are as the DFT code divides it among the atoms, and another division would give other shares.", "zero_of_the_shifts": "The blank only adds HfO₂ to HfO₂, which should shift nothing, yet its vacuum step lies 0.26 ± 0.05 V from that of the stack with no layer, for an unknown cause. So the zero of these shifts is unsure by about that much, and those from the blank were mostly more negative than the measured ones.", "threshold_shift_of_all_cells_V": {"mean": -0.813, "standard_error": 0.087, "cells": 126, "mean_from_the_stack_with_no_layer": -0.547}, "r2SCAN": {"vacuum_step_hafnia_less_silica_eV": -0.315, "slab_gap_eV": 2.321, "highest_filled_state_shares": {"O": 0.92, "Si": 0.01, "Hf": 0.04, "Li": 0.03, "V": 0.0}, "lowest_empty_state_shares": {"O": 0.28, "Si": 0.01, "Hf": 0.03, "Li": 0.0, "V": 0.68}, "threshold_shift_V": -0.775, "largest_force_left_eV_per_angstrom": 0.148, "dopants": {"Li": {"effective_coordination_number": 2.74, "oxygen_bond_angstrom": 1.954, "share_of_its_oxygens_on_Si": 0.47, "share_of_its_oxygens_on_Hf": 0.65}, "V": {"effective_coordination_number": 3.6, "oxygen_bond_angstrom": 1.723, "share_of_its_oxygens_on_Si": 0.11, "share_of_its_oxygens_on_Hf": 0.67}}, "Si_O_Si_bridges": 45, "oxygens_on_one_Si": 6, "O_O_bonds": 0}, "structure_from_the_learned_potentials": {"cell_angstrom": [10.5, 10.5, 28.0], "elements": "O O O Si O O Si Si O O O O O O Si O O Si Si O O O Si O O Si Si Si Si O O O Si Si O O O O O O O O O Si O Si O O O O O O Si Si Si O Si O Si O Si O O Si O Si Si O O O O O O O Hf Hf O O O Hf O O O Hf O Hf Hf O O O O Hf O Hf O O Hf O Hf O Hf O O Hf O Hf O O O O O O Hf O O O O Hf Hf Hf O O O O O Hf O Hf O O O Hf Hf Hf O O Hf O Hf O O O O O O Li Li Li O O O V Li Li O V O Li O O", "tags": "0101010001001100011110011111000000101000011100110011001110000000111100112121111221111222211111112111122221221222211122112221111212112112212211211111111111111111", "positions_angstrom": [[1.491, 1.993, 8.65], [2.294, 4.11, 10.083], [9.067, 2.102, 5.144], [4.747, 9.476, 12.883], [9.126, 8.83, 7.302], [0.481, 4.044, 12.076], [10.117, 4.784, 8.026], [3.852, 3.66, 6.313], [1.049, 8.034, 7.368], [5.478, 8.485, 9.639], [8.272, 7.332, 5.301], [5.706, 0.946, 7.871], [7.487, 2.335, 9.331], [0.352, 10.103, 8.89], [5.2, 6.271, 6.928], [8.322, 10.027, 5.106], [3.523, 3.583, 7.873], [0.66, 0.987, 9.627], [2.034, 4.138, 11.732], [9.0, 4.507, 13.754], [7.868, 7.994, 10.897], [2.605, 4.09, 5.401], [10.39, 8.672, 8.304], [1.587, 0.62, 10.937], [5.457, 5.127, 16.803], [8.817, 2.981, 10.01], [6.68, 9.026, 10.551], [9.446, 4.588, 12.238], [1.323, 4.971, 5.775], [8.034, 4.657, 5.498], [4.728, 7.453, 5.922], [4.507, 6.543, 8.375], [7.152, 0.854, 8.622], [3.943, 8.838, 6.218], [2.843, 7.758, 10.034], [4.949, 4.838, 6.223], [9.73, 4.33, 9.516], [9.481, 3.463, 7.322], [6.614, 1.457, 5.425], [8.233, 0.871, 7.403], [0.058, 4.29, 5.036], [7.381, 10.204, 9.683], [2.715, 2.738, 12.281], [4.058, 7.994, 9.058], [1.112, 4.947, 7.403], [1.286, 8.006, 5.756], [9.846, 1.736, 10.126], [3.687, 1.885, 10.07], [4.82, 10.1, 5.791], [6.773, 6.34, 7.189], [8.426, 3.584, 11.45], [10.146, 7.718, 9.606], [9.26, 3.594, 5.705], [5.319, 1.043, 6.281], [2.795, 2.866, 9.111], [4.101, 7.936, 12.667], [2.992, 1.328, 11.464], [9.29, 6.03, 7.386], [9.034, 8.709, 5.677], [0.013, 8.662, 5.028], [8.076, 6.075, 6.305], [2.578, 8.879, 5.367], [1.52, 6.485, 5.278], [8.101, 0.973, 5.78], [5.254, 9.77, 14.317], [3.107, 6.764, 13.211], [9.426, 7.604, 11.091], [1.858, 7.515, 13.871], [3.565, 8.89, 7.797], [4.25, 2.17, 5.885], [3.714, 0.135, 12.245], [6.064, 9.562, 11.913], [6.916, 5.395, 22.266], [0.048, 7.306, 19.237], [4.204, 5.632, 22.366], [4.657, 8.882, 18.674], [2.65, 5.603, 12.094], [0.372, 10.263, 19.062], [8.851, 0.077, 17.318], [4.32, 1.729, 22.405], [8.228, 0.28, 22.408], [8.904, 9.673, 14.673], [0.196, 5.652, 17.234], [9.427, 8.887, 18.51], [0.83, 10.302, 15.037], [6.985, 7.322, 21.579], [1.422, 3.588, 20.796], [5.282, 7.345, 22.799], [0.002, 3.512, 22.385], [0.368, 8.684, 16.991], [8.262, 7.312, 17.922], [0.14, 8.583, 14.121], [3.644, 0.562, 16.612], [1.863, 10.43, 17.233], [8.297, 1.322, 19.99], [5.51, 0.267, 19.07], [9.578, 9.102, 22.201], [2.391, 3.92, 19.019], [3.988, 5.212, 18.609], [9.136, 1.823, 15.074], [9.718, 1.578, 18.483], [8.044, 8.08, 22.972], [8.331, 6.205, 20.435], [9.194, 5.132, 21.959], [5.711, 1.979, 20.972], [4.441, 1.617, 18.114], [2.734, 2.139, 21.324], [4.914, 5.419, 20.551], [2.619, 0.941, 18.888], [2.35, 5.045, 21.803], [2.999, 0.021, 22.565], [8.503, 9.036, 20.49], [6.406, 3.901, 20.817], [5.117, 3.473, 18.809], [3.314, 9.36, 20.289], [7.409, 4.344, 19.163], [10.277, 6.792, 22.445], [4.193, 8.959, 22.035], [6.531, 7.031, 16.86], [6.733, 3.709, 17.363], [4.651, 3.679, 22.88], [5.512, 0.04, 22.525], [8.039, 3.319, 21.864], [8.077, 5.119, 16.6], [6.619, 7.128, 14.968], [9.172, 5.492, 18.648], [6.057, 1.974, 16.833], [9.405, 1.824, 21.742], [9.757, 7.022, 14.836], [0.226, 0.374, 22.353], [2.545, 6.567, 19.404], [9.729, 5.23, 15.439], [6.848, 0.139, 20.9], [1.485, 7.166, 17.769], [2.868, 5.892, 16.873], [2.897, 7.372, 22.261], [1.707, 0.243, 20.832], [2.9, 8.665, 17.635], [1.314, 6.85, 21.054], [5.818, 8.793, 20.632], [0.306, 1.959, 20.226], [10.472, 5.004, 20.302], [0.856, 8.818, 21.168], [0.566, 1.499, 16.949], [5.141, 6.951, 18.525], [6.962, 8.895, 14.488], [5.751, 5.689, 14.456], [1.526, 3.183, 17.406], [9.397, 3.436, 18.031], [10.306, 8.553, 12.085], [3.314, 3.383, 16.228], [9.664, 0.428, 15.624], [5.364, 10.49, 15.938], [1.649, 8.87, 10.98], [1.276, 4.598, 15.035], [2.869, 4.794, 15.527], [3.86, 5.698, 14.257], [2.679, 5.941, 9.52], [9.443, 6.101, 11.651], [5.914, 8.926, 17.096]]}, "structure_after_r2SCAN": {"cell_angstrom": [10.5, 10.5, 28.0], "elements": "O O O Si O O Si Si O O O O O O Si O O Si Si O O O Si O O Si Si Si Si O O O Si Si O O O O O O O O O Si O Si O O O O O O Si Si Si O Si O Si O Si O O Si O Si Si O O O O O O O Hf Hf O O O Hf O O O Hf O Hf Hf O O O O Hf O Hf O O Hf O Hf O Hf O O Hf O Hf O O O O O O Hf O O O O Hf Hf Hf O O O O O Hf O Hf O O O Hf Hf Hf O O Hf O Hf O O O O O O Li Li Li O O O V Li Li O V O Li O O", "tags": "0101010001001100011110011111000000101000011100110011001110000000111100112121111221111222211111112111122221221222211122112221111212112112212211211111111111111111", "positions_angstrom": [[1.491, 1.993, 8.65], [2.306, 4.08, 10.105], [9.067, 2.102, 5.144], [4.807, 9.474, 12.873], [9.126, 8.83, 7.302], [0.552, 4.1, 12.14], [10.117, 4.784, 8.026], [3.852, 3.66, 6.313], [1.049, 8.034, 7.368], [5.418, 8.532, 9.656], [8.272, 7.332, 5.301], [5.706, 0.946, 7.871], [7.517, 2.319, 9.373], [0.336, 10.121, 8.858], [5.2, 6.271, 6.928], [8.322, 10.027, 5.106], [3.523, 3.583, 7.873], [0.675, 0.974, 9.634], [2.092, 4.106, 11.756], [9.083, 4.655, 13.813], [7.79, 7.885, 10.775], [2.605, 4.09, 5.401], [10.39, 8.672, 8.304], [1.62, 0.602, 10.927], [5.354, 5.404, 16.869], [8.849, 2.977, 10.063], [6.666, 9.008, 10.53], [9.509, 4.641, 12.288], [1.323, 4.971, 5.775], [8.034, 4.657, 5.498], [4.728, 7.453, 5.922], [4.507, 6.543, 8.375], [7.152, 0.854, 8.622], [3.943, 8.838, 6.218], [2.844, 7.774, 10.077], [4.949, 4.838, 6.223], [9.739, 4.317, 9.516], [9.481, 3.463, 7.322], [6.614, 1.457, 5.425], [8.233, 0.871, 7.403], [0.058, 4.29, 5.036], [7.374, 10.183, 9.66], [2.764, 2.7, 12.28], [4.028, 7.987, 9.058], [1.112, 4.947, 7.403], [1.286, 8.006, 5.756], [9.879, 1.731, 10.169], [3.708, 1.872, 10.038], [4.82, 10.1, 5.791], [6.773, 6.34, 7.189], [8.512, 3.595, 11.514], [10.133, 7.725, 9.596], [9.26, 3.594, 5.705], [5.319, 1.043, 6.281], [2.795, 2.861, 9.106], [4.214, 7.92, 12.649], [3.034, 1.3, 11.436], [9.29, 6.03, 7.386], [9.034, 8.709, 5.677], [0.013, 8.662, 5.028], [8.076, 6.075, 6.305], [2.578, 8.879, 5.367], [1.52, 6.485, 5.278], [8.101, 0.973, 5.78], [5.234, 9.809, 14.324], [3.083, 6.845, 13.136], [9.364, 7.622, 11.055], [1.771, 7.714, 13.433], [3.565, 8.89, 7.797], [4.25, 2.17, 5.885], [3.775, 0.103, 12.183], [6.147, 9.553, 11.933], [6.819, 5.569, 22.415], [-0.06, 7.474, 19.377], [4.107, 5.806, 22.515], [4.53, 9.078, 18.837], [2.786, 5.574, 12.041], [0.249, 10.446, 19.221], [8.722, 0.216, 17.447], [4.223, 1.904, 22.554], [8.131, 0.455, 22.557], [8.854, 9.744, 14.75], [0.12, 5.84, 17.358], [9.315, 9.04, 18.656], [0.762, 10.372, 15.091], [6.888, 7.497, 21.728], [1.325, 3.762, 20.946], [5.185, 7.519, 22.948], [-0.096, 3.687, 22.534], [0.266, 8.89, 17.174], [8.172, 7.453, 18.03], [0.034, 8.77, 14.064], [3.547, 0.76, 16.692], [1.785, 10.614, 17.339], [8.207, 1.493, 20.13], [5.393, 0.455, 19.194], [9.481, 9.277, 22.35], [2.272, 4.167, 19.174], [3.87, 5.43, 18.769], [9.013, 1.86, 15.157], [9.657, 1.701, 18.663], [7.947, 8.255, 23.121], [8.234, 6.379, 20.584], [9.097, 5.306, 22.109], [5.614, 2.153, 21.121], [4.334, 1.811, 18.209], [2.637, 2.313, 21.473], [4.817, 5.594, 20.7], [2.52, 1.125, 18.983], [2.253, 5.219, 21.952], [2.902, 0.196, 22.714], [8.406, 9.21, 20.64], [6.309, 4.075, 20.967], [4.989, 3.682, 18.931], [3.211, 9.551, 20.436], [7.374, 4.414, 19.277], [10.18, 6.966, 22.594], [4.096, 9.133, 22.184], [6.425, 7.296, 17.016], [6.551, 3.941, 17.469], [4.554, 3.854, 23.029], [5.415, 0.214, 22.675], [7.942, 3.494, 22.013], [8.11, 5.068, 16.765], [6.695, 7.26, 15.136], [9.119, 5.615, 18.819], [5.956, 2.19, 16.954], [9.308, 1.998, 21.891], [9.906, 7.184, 14.938], [0.129, 0.549, 22.502], [2.459, 6.794, 19.549], [9.685, 5.401, 15.546], [6.751, 0.314, 21.049], [1.373, 7.371, 17.919], [2.757, 6.092, 16.996], [2.8, 7.547, 22.41], [1.61, 0.417, 20.981], [2.803, 8.854, 17.765], [1.216, 7.024, 21.203], [5.721, 8.968, 20.781], [0.239, 2.097, 20.414], [10.409, 5.228, 20.493], [0.758, 8.993, 21.317], [0.387, 1.569, 17.007], [5.057, 7.156, 18.696], [6.977, 9.01, 14.572], [5.597, 5.924, 14.719], [1.026, 3.716, 17.695], [9.704, 3.626, 18.396], [10.081, 8.687, 12.043], [3.338, 3.594, 16.362], [9.584, 0.516, 15.772], [5.176, 10.593, 15.951], [1.692, 8.755, 11.219], [1.186, 4.692, 15.241], [2.794, 4.966, 15.678], [3.696, 5.901, 14.356], [2.843, 5.938, 10.0], [9.492, 6.129, 11.635], [5.75, 9.135, 17.197]]}, "run_times": ["melt and quench of 2 cells with the learned potential PET-MAD, 64 runs (160 atoms): 2,052 to 5,844 s each on 4 vCPUs (AMD EPYC, Intel Xeon).", "r²SCAN relaxation, 127 runs (160 atoms): 99 to 671 s each on 16 vCPUs (AMD EPYC, Intel Xeon).", "HSE06 single point, 4 runs (160 atoms): 463 to 882 s each on 16 vCPUs (AMD EPYC, Intel Xeon)."]}